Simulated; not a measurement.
{"material": "amorphous SiO₂/largely crystalline HfO₂ with an oxide layer of 75% Ta and 25% Sn", "family": "dipole layers between amorphous silica and largely crystalline hafnia", "design": {"dopant": "Ta", "codopant": "Sn", "share": 25}, "added_cations_1e14_per_cm2": {"Sn": 1.81, "Ta": 5.44}, "method": "Learned potentials made this structure. NEP89 quenched the two films, and PET-MAD relaxed them, and then, with every mass set to 25 u, melted the middle of the stack at 5000 K, held it at 3200 K for 4.5 ps, cooled it to 1400 K in 9 ps and then to 100 K, and relaxed it. r²SCAN at 500 eV (PAW, Γ point, dipole correction) then relaxed it for up to 12 steps, towards 0.12 eV/Å. Atoms tagged 0 stayed where the potentials put them, and those tagged 2 moved as one body. The undoped stacks' and crystalline oxides' values were calculated beforehand in the DFT code, with the same PAW files. A threshold shift is the vacuum step of a blank, which is the same stack with a layer of HfO₂, less this stack's.", "check_against_measurements": "This method missed its check: for six elements, differences between mean shifts were 0.32 V off, where 0.25 was allowed and predicting no change gives 0.44. That supports a large change's direction, and not its size. The other quantities are unchecked. No measured shift was compared for Sn.", "limits": "There is no silicon channel, gate metal or fixed charge, and the layer was put at the interface by hand. The potentials have no explicit long-range electrostatics. PET-MAD's energies favour large dipoles more than r²SCAN's do, so it probably exaggerates differences between layers. The slab's free faces can set its gap. The melt's height is fixed by an assumed volume for each oxide, which the added thickness mostly repeats.", "note": "This is one small glass. Its step scatters from glass to glass by 0.6 to 1.2 V, depending on the layer, so only the mean of many is a prediction. A state's shares are as the DFT code divides it among the atoms, and another division would give other shares.", "zero_of_the_shifts": "The blank only adds HfO₂ to HfO₂, which should shift nothing, yet its vacuum step lies 0.26 ± 0.05 V from that of the stack with no layer, for an unknown cause. So the zero of these shifts is unsure by about that much, and those from the blank were mostly more negative than the measured ones. This layer's mean shift is negative from the blank and positive from the stack with no layer, so the calculation doesn't show which way it moves a threshold.", "threshold_shift_of_all_cells_V": {"mean": -0.155, "standard_error": 0.073, "cells": 118, "mean_from_the_stack_with_no_layer": 0.145}, "r2SCAN": {"vacuum_step_hafnia_less_silica_eV": -0.572, "slab_gap_eV": 1.749, "highest_filled_state_shares": {"O": 0.95, "Si": 0.0, "Hf": 0.05, "Ta": 0.0, "Sn": 0.0}, "lowest_empty_state_shares": {"O": 0.52, "Si": 0.03, "Hf": 0.01, "Ta": 0.0, "Sn": 0.44}, "threshold_shift_V": -1.053, "largest_force_left_eV_per_angstrom": 1.784, "dopants": {"Sn": {"effective_coordination_number": 4.42, "oxygen_bond_angstrom": 1.991, "share_of_its_oxygens_on_Si": 0.89, "share_of_its_oxygens_on_Hf": 0.44}, "Ta": {"effective_coordination_number": 5.32, "oxygen_bond_angstrom": 1.955, "share_of_its_oxygens_on_Si": 0.18, "share_of_its_oxygens_on_Hf": 0.75}}, "Si_O_Si_bridges": 39, "oxygens_on_one_Si": 18, "O_O_bonds": 0}, "structure_from_the_learned_potentials": {"cell_angstrom": [10.5, 10.5, 30.0], "elements": "O Si O O O O O O O O O O O Si Si Si O O Si Si O O O O Si Si O Si Si O Si O Si O O O O Si O Si Si O O O Si O O O O O Si O O O O O O O Si O Si O Si O O Si Si Si Si O O O O Hf O O O Hf O O O Hf O O Hf O O Hf Hf O O Hf O O O O Hf O O O O Hf Hf O Hf O Hf Hf O Hf O O O Hf O O Hf O O Hf O O O Hf Hf O Hf O O O O Hf Hf O O Hf O O O O O Hf O O O O O O Ta O Ta O Sn O Ta O Sn O O O O Ta O O Ta O O O O O Ta", "tags": "100110001110111100110010000011100110110001111101011010011110000111001100121121222111221122211111122121222221211212221121221121112212211221112221111111111111111111111111111", "positions_angstrom": [[8.874, 0.672, 11.351], [8.002, 7.991, 6.231], [7.133, 3.147, 7.602], [7.773, 6.687, 9.708], [1.609, 7.89, 13.607], [8.863, 3.274, 5.694], [6.727, 7.056, 5.844], [1.797, 2.548, 8.681], [9.671, 6.895, 12.258], [4.562, 9.228, 12.782], [3.034, 8.132, 9.935], [3.029, 1.208, 6.767], [0.435, 9.714, 11.982], [5.964, 9.23, 11.954], [10.376, 3.313, 12.018], [3.601, 2.416, 15.744], [7.755, 9.486, 5.569], [6.931, 1.698, 5.345], [7.599, 4.294, 11.75], [8.003, 2.923, 16.169], [6.109, 5.636, 7.977], [7.339, 0.576, 7.705], [0.477, 2.558, 10.755], [2.779, 5.827, 8.582], [5.842, 5.8, 6.39], [6.678, 1.872, 8.472], [9.803, 2.257, 8.15], [6.895, 0.259, 6.146], [3.966, 9.451, 9.889], [0.289, 8.285, 16.92], [0.918, 9.394, 13.495], [10.271, 7.116, 8.362], [10.006, 3.238, 6.831], [10.054, 2.431, 13.314], [7.271, 2.789, 12.325], [5.298, 10.439, 6.149], [7.408, 5.578, 12.722], [7.427, 1.382, 11.51], [10.113, 4.796, 7.277], [2.876, 5.554, 6.983], [8.895, 7.682, 9.02], [7.01, 1.808, 10.011], [9.181, 4.208, 11.396], [5.499, 9.133, 10.403], [8.155, 7.037, 12.87], [0.974, 4.278, 12.776], [8.03, 8.326, 7.815], [6.697, 4.512, 10.414], [1.516, 6.285, 6.398], [7.13, 8.143, 12.202], [9.961, 10.11, 10.762], [4.183, 9.732, 8.314], [6.472, 0.284, 12.203], [0.881, 2.665, 6.182], [4.234, 6.1, 6.259], [9.274, 8.806, 10.113], [2.062, 2.446, 15.202], [3.286, 0.163, 10.676], [3.249, 6.536, 10.002], [3.01, 3.944, 6.789], [10.464, 6.344, 6.938], [6.355, 4.455, 5.574], [4.367, 0.51, 7.352], [10.2, 9.523, 14.538], [0.295, 0.325, 9.56], [6.349, 5.855, 9.562], [2.219, 2.569, 7.101], [7.271, 3.165, 5.989], [0.445, 1.912, 9.29], [4.892, 6.318, 10.148], [9.401, 7.14, 5.932], [5.075, 1.674, 8.255], [7.406, 1.93, 21.065], [9.146, 10.037, 24.227], [7.897, 9.595, 16.484], [0.464, 9.948, 20.749], [5.646, 8.573, 22.834], [4.142, 3.225, 19.108], [2.146, 0.796, 22.647], [2.147, 3.322, 22.836], [7.397, 0.83, 24.603], [0.61, 6.128, 16.959], [3.864, 6.709, 14.607], [3.567, 4.987, 19.787], [7.395, 7.455, 23.124], [3.895, 6.081, 24.595], [5.306, 4.757, 17.571], [2.111, 0.758, 20.456], [2.147, 10.038, 24.229], [3.897, 8.889, 24.655], [9.144, 0.791, 22.644], [5.591, 0.45, 20.396], [0.71, 4.846, 20.465], [7.633, 4.345, 15.465], [9.078, 1.883, 19.124], [4.929, 7.503, 18.786], [9.058, 0.377, 20.5], [3.897, 0.831, 24.599], [2.147, 8.572, 22.836], [7.255, 9.976, 20.575], [5.647, 6.048, 22.642], [2.204, 6.184, 20.538], [3.896, 2.206, 23.128], [9.146, 3.316, 22.839], [5.646, 4.79, 24.224], [7.393, 3.641, 24.654], [3.895, 7.457, 23.126], [0.411, 3.4, 14.882], [7.395, 8.889, 24.65], [5.64, 6.282, 20.246], [0.492, 5.476, 14.988], [0.398, 3.638, 24.654], [7.38, 7.083, 21.047], [5.647, 10.04, 24.227], [9.148, 8.568, 22.836], [0.394, 6.079, 24.604], [0.22, 3.272, 19.381], [2.071, 2.422, 19.266], [9.15, 6.04, 22.643], [3.756, 8.669, 14.653], [2.141, 6.045, 22.645], [3.897, 3.64, 24.653], [7.427, 6.059, 18.843], [5.984, 0.083, 16.377], [0.396, 7.451, 23.129], [8.843, 6.614, 16.588], [9.109, 6.188, 20.372], [5.991, 4.245, 20.167], [0.397, 8.888, 24.655], [7.396, 6.082, 24.595], [5.874, 1.958, 18.993], [2.146, 4.789, 24.227], [7.395, 2.204, 23.129], [0.332, 7.43, 20.981], [3.953, 7.155, 21.122], [0.397, 2.203, 23.128], [5.646, 3.323, 22.833], [3.816, 9.923, 20.329], [4.38, 1.047, 15.392], [5.971, 6.551, 16.056], [5.649, 0.797, 22.647], [9.146, 4.788, 24.227], [0.394, 0.828, 24.599], [7.765, 3.597, 17.696], [8.83, 4.225, 20.216], [0.354, 1.934, 21.046], [4.215, 3.838, 15.114], [3.666, 2.614, 17.326], [3.692, 8.87, 18.48], [3.334, 8.794, 16.658], [7.401, 3.112, 19.558], [9.537, 2.53, 15.964], [3.615, 0.893, 12.571], [1.872, 9.999, 18.72], [4.258, 5.484, 16.046], [3.977, 1.971, 20.896], [1.002, 6.242, 12.746], [2.338, 6.021, 11.235], [0.3, 4.304, 17.63], [10.175, 6.801, 18.78], [2.202, 7.531, 19.018], [7.235, 5.582, 16.978], [7.018, 1.71, 15.952], [8.323, 7.593, 14.36], [9.161, 8.484, 15.83], [2.291, 10.184, 13.87], [5.2, 10.145, 18.206], [5.571, 9.166, 15.147], [9.301, 9.49, 18.966], [2.626, 5.788, 16.89], [0.436, 8.677, 19.195]]}, "structure_after_r2SCAN": {"cell_angstrom": [10.5, 10.5, 30.0], "elements": "O Si O O O O O O O O O O O Si Si Si O O Si Si O O O O Si Si O Si Si O Si O Si O O O O Si O Si Si O O O Si O O O O O Si O O O O O O O Si O Si O Si O O Si Si Si Si O O O O Hf O O O Hf O O O Hf O O Hf O O Hf Hf O O Hf O O O O Hf O O O O Hf Hf O Hf O Hf Hf O Hf O O O Hf O O Hf O O Hf O O O Hf Hf O Hf O O O O Hf Hf O O Hf O O O O O Hf O O O O O O Ta O Ta O Sn O Ta O Sn O O O O Ta O O Ta O O O O O Ta", "tags": "100110001110111100110010000011100110110001111101011010011110000111001100121121222111221122211111122121222221211212221121221121112212211221112221111111111111111111111111111", "positions_angstrom": [[8.891, 0.572, 11.351], [8.002, 7.991, 6.231], [7.133, 3.147, 7.602], [7.8, 6.664, 9.708], [1.84, 7.811, 13.498], [8.863, 3.274, 5.694], [6.727, 7.056, 5.844], [1.797, 2.548, 8.681], [9.874, 6.785, 12.216], [4.756, 8.984, 12.624], [3.168, 8.132, 9.992], [3.029, 1.208, 6.767], [0.515, 9.659, 11.938], [6.183, 9.088, 11.822], [10.428, 3.237, 12.004], [3.934, 2.262, 15.166], [7.755, 9.486, 5.569], [6.931, 1.698, 5.345], [7.687, 4.248, 11.709], [8.415, 2.443, 15.81], [6.109, 5.636, 7.977], [7.339, 0.576, 7.705], [0.467, 2.41, 10.759], [2.779, 5.827, 8.582], [5.842, 5.8, 6.39], [6.678, 1.872, 8.472], [9.803, 2.257, 8.15], [6.895, 0.259, 6.146], [4.154, 9.389, 9.864], [0.678, 7.903, 16.634], [1.067, 9.284, 13.404], [10.271, 7.116, 8.362], [10.006, 3.238, 6.831], [10.039, 2.423, 13.316], [7.328, 2.747, 12.312], [5.298, 10.439, 6.149], [7.528, 5.547, 12.675], [7.492, 1.355, 11.482], [10.113, 4.796, 7.277], [2.876, 5.554, 6.983], [8.895, 7.682, 9.02], [7.035, 1.776, 10.006], [9.255, 4.144, 11.33], [5.704, 9.058, 10.285], [8.364, 6.952, 12.801], [1.133, 4.127, 12.653], [8.03, 8.326, 7.815], [6.76, 4.462, 10.389], [1.516, 6.285, 6.398], [7.381, 8.112, 12.134], [10.019, 10.063, 10.734], [4.183, 9.732, 8.314], [6.451, 0.225, 12.132], [0.881, 2.665, 6.182], [4.234, 6.1, 6.259], [9.292, 8.77, 10.129], [2.369, 2.374, 14.82], [3.635, 0.214, 10.715], [3.328, 6.505, 9.986], [3.01, 3.944, 6.789], [10.464, 6.344, 6.938], [6.355, 4.455, 5.574], [4.367, 0.51, 7.352], [10.423, 9.351, 14.523], [0.326, 0.272, 9.516], [6.399, 5.812, 9.547], [2.219, 2.569, 7.101], [7.271, 3.165, 5.989], [0.447, 1.871, 9.262], [4.956, 6.28, 10.158], [9.401, 7.14, 5.932], [5.075, 1.674, 8.255], [7.758, 1.403, 20.671], [9.509, 9.538, 23.839], [8.075, 9.308, 16.459], [0.798, 9.449, 20.478], [6.009, 8.074, 22.446], [4.524, 2.681, 18.622], [2.509, 0.297, 22.259], [2.51, 2.822, 22.447], [7.759, 0.331, 24.215], [1.117, 5.861, 16.784], [4.165, 6.397, 14.305], [4.003, 4.416, 19.451], [7.758, 6.956, 22.735], [4.257, 5.582, 24.207], [5.677, 4.281, 17.184], [2.481, 0.303, 20.09], [2.509, 9.539, 23.84], [4.26, 8.39, 24.267], [9.507, 0.292, 22.256], [5.973, -0.035, 20.074], [1.144, 4.323, 19.798], [8.344, 3.954, 15.12], [9.419, 1.361, 18.706], [5.316, 6.909, 18.407], [9.412, -0.105, 20.134], [4.259, 0.332, 24.21], [2.509, 8.072, 22.448], [7.627, 9.468, 20.164], [6.01, 5.548, 22.254], [2.602, 5.611, 20.169], [4.259, 1.707, 22.74], [9.509, 2.817, 22.451], [6.009, 4.291, 23.836], [7.756, 3.142, 24.265], [4.257, 6.958, 22.737], [0.606, 3.246, 14.889], [7.758, 8.39, 24.262], [6.002, 5.704, 19.915], [0.85, 5.408, 14.814], [0.76, 3.139, 24.265], [7.735, 6.564, 20.664], [6.01, 9.54, 23.839], [9.51, 8.069, 22.447], [0.756, 5.58, 24.215], [0.604, 2.718, 18.825], [2.478, 1.898, 18.712], [9.512, 5.541, 22.254], [3.865, 8.261, 14.567], [2.503, 5.546, 22.257], [4.26, 3.141, 24.265], [7.777, 5.483, 18.509], [6.368, -0.206, 16.23], [0.758, 6.952, 22.741], [9.147, 6.34, 16.354], [9.446, 5.644, 20.035], [6.368, 3.672, 19.796], [0.76, 8.388, 24.267], [7.758, 5.583, 24.207], [6.272, 1.412, 18.541], [2.508, 4.29, 23.838], [7.758, 1.704, 22.741], [0.73, 6.876, 20.624], [4.301, 6.684, 20.69], [0.759, 1.704, 22.739], [6.009, 2.824, 22.445], [4.206, 9.388, 20.076], [4.68, 1.045, 14.304], [6.412, 6.152, 15.723], [6.012, 0.298, 22.258], [9.509, 4.289, 23.839], [0.757, 0.329, 24.211], [8.033, 3.103, 17.31], [9.266, 3.685, 19.774], [0.746, 1.473, 20.559], [4.612, 3.668, 14.668], [4.249, 1.964, 16.718], [4.081, 8.301, 18.336], [3.566, 8.217, 16.499], [7.798, 2.587, 19.168], [9.914, 1.906, 15.846], [3.963, 0.265, 12.649], [2.266, 9.457, 18.497], [4.689, 5.184, 15.757], [4.332, 1.479, 20.44], [1.171, 6.089, 12.759], [2.456, 5.993, 11.226], [0.593, 3.898, 17.014], [10.432, 6.375, 18.461], [2.453, 6.924, 18.581], [7.674, 5.126, 16.634], [7.246, 1.401, 15.462], [8.526, 7.535, 14.28], [9.429, 8.233, 15.79], [2.44, 10.111, 13.759], [5.444, 9.629, 17.916], [5.617, 9.061, 15.001], [9.711, 9.034, 18.572], [3.05, 5.25, 16.629], [0.802, 8.194, 18.973]]}, "run_times": ["melt and quench of 2 cells with the learned potential PET-MAD, 64 runs (171 atoms): 2,475 to 5,397 s each on 4 vCPUs (AMD EPYC, Intel Xeon).", "r²SCAN relaxation, 128 runs (171 atoms): 139 to 2,448 s each on 16 vCPUs (AMD EPYC, Intel Xeon).", "HSE06 single point, 4 runs (171 atoms): 484 to 1,053 s each on 16 vCPUs (AMD EPYC, Intel Xeon)."]}